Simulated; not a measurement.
{"material": "amorphous Ge₂₇As₁₈Te₅₅", "family": "selector and phase-change alloys", "design": {"base": "Te", "second": "Ge", "second_percent": 27, "third": "As", "third_percent": 18, "fourth": null, "fourth_percent": 0}, "nominal_atomic_percent": {"As": 18.0, "Ge": 27.0, "Te": 55.0}, "method": "One cell of this glass, which learned potentials quenched from the melt and DFT then relaxed. One cell's values scatter about the glass's. The melts were cooled under a load, which was chosen to bring six trial glasses near their measured densities. So fast a quench leaves more disorder than a real glass has, and the composition may really crystallise or unmix. VASP then calculated the cells in r²SCAN+rVV10 at one k-point, without spin. A cell counts as relaxed if no force is over 0.15 eV/Å. A learned potential proposes how the ions follow a strain or a field, and directions in which it slides are pinned. That can leave one cell's modulus a fifth too high. The moduli are Voigt's averages, an upper bound. Neighbours are counted within 0.4 Å of the sum of their covalent radii but not across four-membered rings, and their means are over the atoms. The mean bond length averages each kind of bond's median. The formation energy is from the elements' crystals and molecules, whose runs had their own cutoff and k-meshes, with no correction. The electrons' responses are plain r²SCAN's. The spectrum is of independent electrons on a finer mesh, with the empty bands raised by HSE06's shift. Tauc's line is fitted where α is 100,000 to 400,000 per cm. The index is at 1550 nm, from that spectrum alone. The index leaves out the defects' absorption, below the Tauc gap or under 0.25 eV in r²SCAN. A nearly gapless cell's index can be a fifth from the others'.", "check_against_measurements": {"summary": "Against measurements on chalcogenide films and glasses, this method's mean error, and its root-mean-square error in a change, were: density 3% low and 4% (32 cases, and 1 with no value); Young's modulus 14% low and 20% (32 cases); index 7% high and 11% (18 cases); dielectric constant κ 4% high and 24% (8 cases, and 2 with no value); Tauc gap 22% low and 29% (27 cases). Over amorphous materials of all sorts, they were 1% high and 2% for 50 bond lengths, and 1% high and 13% for 53 coordination numbers. Between like materials the Tauc gap did no better than predicting no change. There were too few cases to judge dielectric constant κ. No formation energy or thermal conductivity was compared.", "properties": {"density": {"bar": "met", "least_change_taken_as_resolved": "10%"}, "Young's modulus": {"bar": "missed, with an error in a change of 20%, against a bar of 13% and 44% for predicting no change", "least_change_taken_as_resolved": "22%"}, "refractive index": {"bar": "missed, with an error in a change of 11%, against a bar of 3.5% and 22% for predicting no change", "least_change_taken_as_resolved": "13%"}, "mean bond length": {"bar": "missed, with an error in a change of 2.7% among films, against a bar of 2% and 22% for predicting no change", "least_change_taken_as_resolved": "4%"}, "mean coordination number": {"bar": "missed, with an error in a change of 13% (15% among films), against a bar of 10% and 69% for predicting no change", "least_change_taken_as_resolved": "17%"}}, "failed": {"Tauc gap, between like materials": "an error in a change of 29%, against a bar of 9% and 24% for predicting no change"}}, "atoms_in_the_cell": {"As": 18, "Ge": 27, "Te": 55}, "density_g_per_cm3": 5.198, "youngs_modulus_gpa": 19.162, "mean_coordination": 2.72, "mean_bond_length_angstrom": 2.617, "formation_energy_ev_per_atom": 0.067, "static_dielectric_constant": 18.271, "refractive_index": 4.026, "tauc_gap_ev": 0.594, "bulk_modulus_gpa": 15.554, "shear_modulus_gpa": 7.401, "electronic_dielectric_constant": 12.811, "hse06_gap_between_levels_at_gamma_ev": 0.884, "failures": [], "structure_from_the_learned_potential": {"cubic_cell_side_angstrom": 14.787, "positions_angstrom": {"As": [[5.931, 4.742, 8.414], [11.171, 5.495, 3.387], [9.488, 6.269, 5.085], [4.662, 12.609, 14.288], [3.67, 1.237, 1.161], [7.786, 7.943, 7.566], [6.912, 7.646, 2.005], [12.137, 10.902, 1.915], [11.709, 1.789, 5.817], [8.652, 0.855, 4.522], [0.795, 9.267, 0.952], [4.521, 7.058, 2.147], [3.958, 1.956, 10.022], [4.952, 7.434, 10.682], [5.323, 13.458, 3.534], [6.471, 5.51, 10.713], [6.338, 11.307, 2.847], [8.802, 13.294, 5.286]], "Ge": [[10.009, 0.819, 11.536], [11.261, 8.58, 2.532], [14.573, 9.83, 9.969], [8.11, 7.13, 9.901], [11.158, 12.643, 13.603], [14.155, 6.951, 12.818], [5.734, 11.106, 10.278], [0.398, 1.272, 3.895], [2.941, 13.295, 9.644], [11.661, 9.699, 5.787], [12.411, 3.905, 4.837], [0.716, 1.993, 12.988], [3.607, 4.199, 9.038], [12.402, 3.701, 12.352], [4.678, 4.615, 1.928], [13.32, 9.842, 0.093], [5.485, 7.931, 13.087], [0.022, 3.084, 8.1], [0.378, 5.396, 14.447], [6.589, 10.052, 12.375], [6.389, 13.465, 5.72], [7.545, 0.132, 8.677], [5.76, 11.296, 6.791], [7.787, 5.68, 3.35], [0.077, 11.34, 7.134], [2.527, 3.411, 1.354], [10.91, 3.74, 8.251]], "Te": [[10.489, 5.981, 9.98], [2.6, 14.468, 7.133], [8.857, 8.895, 11.734], [0.402, 8.807, 7.657], [8.352, 2.184, 10.038], [2.578, 3.954, 13.442], [11.169, 8.495, 8.096], [13.916, 5.23, 10.856], [0.455, 6.813, 1.876], [11.991, 9.974, 10.279], [14.214, 0.91, 6.379], [9.519, 9.715, 4.357], [5.375, 9.708, 4.756], [6.488, 4.081, 0.082], [9.932, 11.031, 0.493], [5.34, 7.018, 7.247], [2.048, 0.065, 14.316], [9.253, 1.339, 13.968], [6.097, 1.062, 6.737], [7.823, 10.534, 8.238], [8.987, 4.019, 6.378], [2.994, 1.139, 3.775], [13.142, 3.711, 0.065], [9.391, 4.191, 1.931], [10.039, 13.018, 11.248], [3.45, 7.4, 14.556], [12.623, 12.09, 6.016], [7.195, 12.133, 13.777], [11.96, 7.826, 13.896], [2.1, 12.189, 5.698], [4.295, 10.678, 1.294], [2.266, 3.904, 6.849], [13.187, 8.073, 4.471], [1.516, 1.148, 10.46], [3.807, 10.731, 8.474], [9.897, 4.5, 12.296], [11.557, 0.117, 0.089], [5.829, 4.195, 4.221], [0.22, 12.431, 9.537], [13.506, 11.676, 13.011], [11.119, 0.74, 3.462], [13.049, 5.111, 7.056], [14.038, 14.135, 2.527], [3.492, 11.434, 12.25], [5.918, 13.76, 10.414], [7.531, 6.658, 14.386], [2.647, 6.212, 10.443], [7.162, 0.212, 2.419], [4.965, 2.479, 12.326], [1.508, 12.623, 1.854], [12.502, 1.438, 11.079], [14.563, 3.726, 3.369], [0.998, 8.902, 12.127], [0.447, 10.409, 3.296], [9.674, 13.715, 7.716]]}}, "structure_relaxed_by_dft": {"cubic_cell_side_angstrom": 14.887, "positions_angstrom": {"As": [[5.88, 4.746, 8.389], [11.233, 5.554, 3.332], [9.607, 6.322, 5.1], [4.781, 12.65, 14.457], [3.727, 1.395, 1.33], [7.801, 7.823, 7.559], [6.994, 7.669, 1.996], [12.339, 11.09, 1.956], [11.71, 1.844, 5.753], [8.593, 0.883, 4.499], [0.853, 9.318, 0.958], [4.577, 7.181, 2.117], [3.97, 1.926, 10.057], [4.919, 7.435, 10.645], [5.35, 13.468, 3.578], [6.424, 5.478, 10.739], [6.256, 11.268, 2.855], [8.911, 13.423, 5.283]], "Ge": [[10.088, 0.878, 11.552], [11.286, 8.8, 2.501], [14.689, 9.854, 9.972], [8.134, 7.097, 9.933], [11.474, 12.944, 13.68], [14.216, 7.049, 12.916], [5.542, 11.333, 10.726], [0.367, 1.219, 3.874], [2.882, 13.583, 9.843], [11.713, 9.775, 5.789], [12.473, 3.956, 4.765], [0.704, 1.988, 13.226], [3.55, 4.15, 9.053], [12.469, 3.764, 12.425], [4.645, 4.726, 1.994], [13.473, 9.98, 0.116], [5.624, 7.74, 13.074], [14.765, 3.098, 8.119], [0.404, 5.499, 14.522], [6.698, 9.905, 12.446], [6.491, 13.377, 5.744], [7.561, 14.876, 8.786], [5.885, 11.235, 6.84], [7.852, 5.692, 3.396], [0.161, 11.431, 7.124], [2.474, 3.543, 1.406], [10.952, 3.794, 8.28]], "Te": [[10.542, 6.015, 9.99], [2.316, 14.677, 7.356], [8.965, 8.883, 11.718], [0.489, 8.87, 7.654], [8.433, 2.162, 9.947], [2.559, 4.003, 13.575], [11.388, 8.474, 8.075], [13.965, 5.306, 10.959], [0.514, 6.885, 1.888], [12.097, 10.059, 10.198], [14.178, 0.927, 6.342], [9.547, 9.817, 4.393], [5.335, 9.692, 4.797], [6.444, 4.103, 0.124], [10.177, 11.47, 0.501], [5.245, 7.129, 7.523], [2.22, 0.13, 14.509], [9.437, 1.459, 14.013], [5.975, 0.759, 6.871], [7.988, 10.407, 8.129], [9.006, 4.116, 6.428], [2.991, 1.076, 3.873], [13.233, 3.842, 0.048], [9.42, 4.148, 1.98], [10.162, 13.17, 11.404], [3.586, 7.45, 14.592], [12.744, 12.157, 6.087], [7.275, 11.78, 14.118], [12.054, 7.993, 14.015], [2.187, 12.437, 5.788], [4.119, 10.824, 1.347], [2.142, 3.922, 6.876], [13.161, 8.121, 4.408], [1.488, 1.27, 10.614], [3.946, 10.971, 8.635], [9.923, 4.48, 12.282], [11.827, 0.378, 0.008], [5.844, 4.256, 4.268], [0.278, 12.482, 9.571], [13.742, 11.792, 13.095], [11.087, 0.698, 3.491], [13.096, 5.123, 7.039], [14.107, 14.183, 2.506], [3.458, 11.668, 12.391], [6.268, 13.876, 10.846], [7.647, 6.564, 14.549], [2.647, 6.168, 10.478], [7.259, 14.871, 2.392], [5.01, 2.558, 12.314], [1.57, 12.711, 1.877], [12.592, 1.507, 11.101], [14.706, 3.724, 3.393], [1.01, 8.931, 12.123], [0.541, 10.484, 3.313], [9.668, 13.677, 7.772]]}}, "run_times": ["melt and quench on a learned NEP in LAMMPS, and an anneal on PET-MAD-S 1.6, 6 runs (100 atoms): 991 to 1,114 s each on 4 vCPUs (AMD EPYC).", "r²SCAN+rVV10 relaxation in VASP, 6 runs (100 atoms): 728 to 2,196 s each on 16 vCPUs (AMD EPYC, Intel Xeon).", "r²SCAN response to a field in VASP, 4 runs (100 atoms): 2,799 to 6,384 s each on 16 vCPUs (AMD EPYC, Intel Xeon).", "r²SCAN+rVV10 force constants in VASP, 3 runs (100 atoms): 540 to 1,611 s each on 16 vCPUs (AMD EPYC).", "r²SCAN+rVV10 elastic constants in VASP, 6 runs (100 atoms): 863 to 1,674 s each on 16 vCPUs (AMD EPYC, Intel Xeon).", "HSE06 levels in VASP, 4 runs (100 atoms): 232 to 307 s each on 16 vCPUs (AMD EPYC).", "r²SCAN optical spectrum in VASP, 4 runs (100 atoms): 390 to 1,076 s each on 16 vCPUs (AMD EPYC, Intel Xeon)."]}